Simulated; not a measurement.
{"formula": "C10H8N2O2S2Sn", "space_group": "P-1", "property": "orbital make-up of the electronic states", "method": {"name": "r²SCAN+rVV10, with Löwdin's projections of the states", "program": "our DFT code", "known_error": "In our tests on 61 crystals, our DFT code and VASP agreed within 0.05 eV on a centre and 1 point on a share nine times in ten, but another choice of orbitals often changes a share by 10 to 60% of itself, and typically moves a centre by 0.1 eV, or by 0.3 for an early metal's d and 0.7 for a metal's p."}, "notes": ["Our DFT code projects the states on free atoms' orbitals, made orthogonal by Löwdin's method, and our own script averages over energy, so counts and shares are approximate.", "A shell's centre is the mean energy of the middle 80% of its filled states, over all its element's atoms, and its marks are the means around their 10% and 90% points. Its count includes its share of the bonds, so a formally empty shell has one too.", "What a shell has below the lowest energy that is counted, as in the 2s bands of N, O and F, is left out, so its count can be short.", "Energies are from the valence-band top, and states are counted down to −12 eV, or −17 for Sn 5s. A shell may have gaps between its marks, so its centre is a mean and needn't be a level. Weight in a distant band can pull a mark far out, and the centre too.", "The shares of the highest filled and the lowest empty state are means over any states that are degenerate with them. Those within 0.3 eV can differ, since a flatter band nearby can outweigh that state.", "The rest of the states lies in shells that aren't named, such as most elements' outer s, or in no orbital, as between the atoms.", "These states are calculated without spin–orbit coupling, which would split Sn 5p.", "The remaining notes are on the crystal's structure and ground state.", "In a crystal of molecules, the gap in r²SCAN+rVV10 was typically 35 to 45% narrower than by G₀W₀ in our tests."], "values": {"filled_shells": {"N 2p": {"electrons_per_atom": 2.2, "centre_eV": -6.77, "lower_mark_eV": -9.1, "upper_mark_eV": -2.1}, "H 1s": {"electrons_per_atom": 0.6, "centre_eV": -6.3, "lower_mark_eV": -9.2, "upper_mark_eV": -4.2}, "Sn 5s": {"electrons_per_atom": 1.7, "centre_eV": -4.3, "lower_mark_eV": -9.5, "upper_mark_eV": -0.4}, "Sn 5p": {"electrons_per_atom": 1.4, "centre_eV": -2.48, "lower_mark_eV": -8.0, "upper_mark_eV": -0.4}, "C 2p": {"electrons_per_atom": 2.6, "centre_eV": -5.34, "lower_mark_eV": -9.1, "upper_mark_eV": -1.8}, "O 2p": {"electrons_per_atom": 4.5, "centre_eV": -3.62, "lower_mark_eV": -8.4, "upper_mark_eV": -1.0}, "S 3p": {"electrons_per_atom": 4.3, "centre_eV": -2.33, "lower_mark_eV": -5.8, "upper_mark_eV": -0.3}}, "shares_within_0.3_eV_of_the_valence_band_top_percent": {"S 3p": 51, "C 2p": 16, "O 2p": 14, "N 2p": 6, "Sn 5s": 6, "Sn 5p": 5, "the rest": 2}, "shares_within_0.3_eV_of_the_conduction_band_bottom_percent": {"C 2p": 60, "N 2p": 20, "O 2p": 7, "S 3p": 4, "Sn 5p": 3, "the rest": 6}, "shares_of_the_highest_filled_state_percent": {"S 3p": 50, "O 2p": 15, "C 2p": 12, "Sn 5s": 8, "N 2p": 6, "Sn 5p": 6, "the rest": 2}, "shares_of_the_lowest_empty_state_percent": {"C 2p": 60, "N 2p": 21, "O 2p": 6, "S 3p": 4, "Sn 5p": 2, "the rest": 6}}, "structure": {"cell": {"a": 7.351, "b": 7.522, "c": 11.357, "alpha": 87.73, "beta": 73.79, "gamma": 79.86}, "sites": [["N", "2i", 0.013, -0.001, 0.1429], ["N", "2i", 0.2734, 0.3761, 0.6183], ["H", "2i", 0.0479, 0.2579, 0.8332], ["H", "2i", 0.1883, 0.335, 0.3035], ["H", "2i", 0.2183, 0.6302, 0.3795], ["H", "2i", 0.2184, 0.0608, 0.4376], ["H", "2i", 0.2783, 0.1039, 0.6413], ["H", "2i", 0.2901, 0.6033, 0.1647], ["H", "2i", 0.4294, 0.1379, 0.1164], ["H", "2i", 0.4686, 0.1885, 0.8523], ["Sn", "2i", 0.2954, 0.6445, 0.8234], ["C", "2i", 0.0664, 0.8195, 0.1569], ["C", "2i", 0.1418, 0.116, 0.1242], ["C", "2i", 0.2149, 0.3449, 0.392], ["C", "2i", 0.2304, 0.5095, 0.4337], ["C", "2i", 0.2293, 0.1933, 0.4659], ["C", "2i", 0.252, 0.748, 0.1566], ["C", "2i", 0.258, 0.529, 0.5493], ["C", "2i", 0.26, 0.2127, 0.5781], ["C", "2i", 0.3287, 0.0449, 0.1287], ["C", "2i", 0.3854, 0.863, 0.1448], ["O", "2i", 0.1686, 0.9428, 0.8568], ["O", "2i", 0.3062, 0.3819, 0.7271], ["S", "2i", 0.0744, 0.3401, 0.093], ["S", "2i", 0.268, 0.7344, 0.6053]], "relaxed_in": "r²SCAN+rVV10", "starting_structure": "a measured one from the Crystallography Open Database"}, "ground_state": {"method": "r²SCAN+rVV10", "program": "our DFT code", "energy_above_hull_meV_per_atom": 358, "magnetic_order": "none"}, "run_times": {"this_property": ["Our DFT code, r²SCAN+rVV10 single point with density of states (50 atoms, 48 k-points, 320-point k-mesh for the density of states): 1.7 min on 16 vCPUs (AMD EPYC)."]}}